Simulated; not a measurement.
{"formula": "KSbF6", "space_group": "Ia-3", "property": "effective masses", "method": {"name": "r²SCAN without spin–orbit coupling or phonons, as the bare bands' conductivity masses, averaged over each edge's carriers at 300 K", "program": "The DFT code and BoltzTraP2 26.3.1", "known_error": "We have no test on bands as narrow as its holes', whose masses depend strongly on the functional, and whose real carriers often hop as small polarons, while in our tests the electrons' masses of 12 semiconductors were 8% off HSE06's."}, "notes": ["The distance to the next band is the least at one k-point, among the states within 0.1 eV of the edge.", "A density-of-states mass gives the effective density of states at 300 K, and can lie under the conductivity mass where a band isn't parabolic.", "The remaining notes are on the crystal's structure and ground state.", "The gap of a halide in r²SCAN is typically 25 to 35% too narrow, by our tests."], "structure": {"cell": {"a": 10.147}, "sites": [["K", "8a", 0, 0, 0], ["Sb", "8b", 0.25, 0.25, 0.25], ["F", "48e", 0.109, 0.1426, 0.3088]], "relaxed_in": "r²SCAN", "starting_structure": "a calculated one from the Materials Project"}, "values": {"electron_mass_mₑ": 0.93, "electron_density_of_states_mass_mₑ": 0.9, "effective_density_of_conduction_states_at_300_K_per_cm3": 2.2e+19, "conduction_bottom_at": "Γ", "distance_to_the_next_conduction_band_eV": 0.79, "hole_mass_mₑ": 35, "hole_density_of_states_mass_mₑ": 17, "effective_density_of_valence_states_at_300_K_per_cm3": 1.7e+21, "valence_top_at": "H", "distance_to_the_next_valence_band_eV": 0.0}, "ground_state": {"method": "r²SCAN", "program": "dft", "energy_above_hull_meV_per_atom": 0, "magnetic_order": "none"}, "run_times": {"this_property": ["r²SCAN single point with band energies, 5 runs (32 atoms, 3×3×3 k-mesh): from 8 s (bands at 11 k-points) to 46 s (bands at 320 k-points) on 16 vCPUs (AMD EPYC), summing to 2.1 min.", "BoltzTraP2, band interpolation and Boltzmann transport (32 atoms, 19 bands, 85 irreducible k-points): 5 s on 4 vCPUs (AMD EPYC).", "Together these used 33 vCPU-minutes."]}}